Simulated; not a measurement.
{"formula": "Ba3Sr3Au4", "space_group": "Amm2", "property": "electric field gradients and quadrupole couplings", "method": {"name": "r²SCAN", "program": "dft", "known_error": "These runs use's own PAW data, which differ from the ground state's."}, "notes": ["The gradients are for atoms at rest. Vzz is the tensor's principal value of largest size. A coupling is the size of eQVzz/h, for the isotope's tabulated quadrupole moment Q (Stone, IAEA, INDC(NDS)-0833, 2021). A site's number counts its element's sites in the structure's order.", "Spin–orbit coupling is left out, which can move the gradients at and beside Au. In our tests it moved some heavy elements' by next to nothing, and Bi's in Bi₂Se₃ by over half."], "caution": "Some of these results are doubtful; see the notes after them.", "structure": {"cell": {"a": 4.62, "b": 12.209, "c": 12.419}, "sites": [["Ba", "2a", 0, 0, 0], ["Ba", "4d", 0, 0.158, 0.3478], ["Sr", "2a", 0, 0, 0.6882], ["Sr", "4e", 0.5, 0.2476, 0.5982], ["Au", "2b", 0.5, 0, 0.2029], ["Au", "2b", 0.5, 0, 0.497], ["Au", "4e", 0.5, 0.1339, 0.8423]], "relaxed_in": "r²SCAN", "starting_structure": "a calculated one from the Alexandria database"}, "values": {"sites": {"Ba1": {"Vzz_1e21_V_per_m2": 5.54, "asymmetry": 0.8, "isotope": "137Ba", "quadrupole_coupling_size_MHz": 31.6, "highest_NQR_line_MHz": 17.4}, "Ba2": {"Vzz_1e21_V_per_m2": -4.5, "asymmetry": 0.48, "isotope": "137Ba", "quadrupole_coupling_size_MHz": 25.7, "highest_NQR_line_MHz": 13.3}, "Sr1": {"Vzz_1e21_V_per_m2": -3.0, "asymmetry": 0.38, "isotope": "87Sr", "quadrupole_coupling_size_MHz": 22.1, "highest_NQR_line_MHz": 3.64}, "Sr2": {"Vzz_1e21_V_per_m2": 2.06, "asymmetry": 0.64, "isotope": "87Sr", "quadrupole_coupling_size_MHz": 15.2, "highest_NQR_line_MHz": 2.45}, "Au1": {"Vzz_1e21_V_per_m2": -1.21, "asymmetry": 0.49, "Vzz_axis": "along b", "isotope": "197Au", "quadrupole_coupling_size_MHz": 16.1, "highest_NQR_line_MHz": 8.36}, "Au2": {"Vzz_1e21_V_per_m2": 4.78, "asymmetry": 0.31, "Vzz_axis": "along b", "isotope": "197Au", "quadrupole_coupling_size_MHz": 63.3, "highest_NQR_line_MHz": 32.1}, "Au3": {"Vzz_1e21_V_per_m2": -8.36, "asymmetry": 0.4, "Vzz_axis": "at 37° to its shortest bond (to Au)", "isotope": "197Au", "quadrupole_coupling_size_MHz": 111, "highest_NQR_line_MHz": 56.7}}}, "ground_state": {"method": "r²SCAN", "program": "dft", "energy_above_hull_meV_per_atom": 21, "magnetic_order": "none"}, "notes_on_the_results": {"notes": ["At Au1, a coarser mesh of k-points changes the gradient by 6%.", "By Löwdin's projections in the DFT code, Au1's d orbitals hold 9.72 electrons, and dxy + dx²−y² − (dxz + dyz)/2 − dz² is +0.01, with z along the axis of Vzz; Au2's d orbitals hold 9.72 electrons, and dxy + dx²−y² − (dxz + dyz)/2 − dz² is +0.01, with z along the axis of Vzz; Au3's d orbitals hold 9.72 electrons, and dxy + dx²−y² − (dxz + dyz)/2 − dz² is 0.00, with z along the axis of Vzz. These counts move charge from anions to cations, so they compare only between sites with like neighbours, and to about 0.03 electron. A positive imbalance makes Vzz more positive, but uneven p orbitals, which aren't counted, often outweigh it.", "The gradient at Au1, Au2 and Au3 is less sure than the known error says. Those of linear gold(I) were 11 to 38% too small, and those of square-planar gold(III) up to 1.9 mm/s off, most of all where the measured one is near zero.", "At Ba1, Ba2, Sr1 and Sr2, a coarser mesh of k-points may change the gradient by up to a quarter, or by 0.04 × 10²¹ V/m² where it is small.", "Where the asymmetry is near 1, Vzz's sign and axis say little."]}, "run_times": {"this_property": ["r²SCAN single point with electric field gradients (10 atoms, 1,200 k-points): 3.5 min on 4 vCPUs (Intel Xeon).", "r²SCAN single point with electric field gradients on a coarser k-mesh as a check (10 atoms, 576 k-points): 91 s on 4 vCPUs (Intel Xeon).", "r²SCAN single point (10 atoms, 252 k-points): 64 s on 4 vCPUs (AMD EPYC).", "Together these used 24 vCPU-minutes."]}}